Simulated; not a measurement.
{"formula": "C22H14N2", "space_group": "P-1", "property": "band gap", "method": {"name": "HSE06, without phonons or spin–orbit coupling, but for the values that name the coupling", "program": "dft", "known_error": ""}, "notes": ["Coordinates of k are in the reciprocal axes of the conventional cell."], "structure": {"cell": {"a": 6.29, "b": 6.945, "c": 9.511, "alpha": 103.15, "beta": 99.68, "gamma": 91.79}, "sites": [["C", "2i", 0.0216, 0.4936, 0.3558], ["C", "2i", 0.0632, 1.0022, 0.3177], ["C", "2i", 0.0942, 0.0625, 0.8068], ["C", "2i", 0.1373, 0.7465, 0.0713], ["C", "2i", 0.1815, 0.5532, 0.6132], ["C", "2i", 0.2, 0.5454, 0.467], ["C", "2i", 0.2695, 0.9318, 0.3176], ["C", "2i", 0.3067, 0.8028, 0.189], ["C", "2i", 0.3643, 0.6137, 0.727], ["C", "2i", 0.4318, 0.9826, 0.4447], ["C", "2i", 0.479, 0.3299, 0.1776], ["H", "2i", 0.0399, 0.4874, 0.2437], ["H", "2i", 0.0271, 0.1038, 0.4138], ["H", "2i", 0.1634, 0.6442, 0.9721], ["H", "2i", 0.2547, 0.0085, 0.8091], ["H", "2i", 0.3555, 0.5808, 0.4413], ["H", "2i", 0.3369, 0.2808, 0.0938], ["H", "2i", 0.4627, 0.743, 0.1831], ["N", "2i", 0.0613, 0.1904, 0.9281]], "relaxed_in": "r²SCAN+rVV10", "starting_structure": "a measured one from the Crystallography Open Database"}, "values": {"band_gap_eV": 3.22, "gap_type": "indirect, but nearly direct", "valence_top_at": "zone-boundary point k = (0.5, 0, −0.5)", "conduction_bottom_at": "zone-boundary point k = (0.5, 0, 0)", "least_direct_gap_eV": 3.25, "least_direct_gap_at": "zone-boundary point k = (0.5, 0, 0)", "band_gap_with_spin_orbit_eV": 3.22}, "ground_state": {"method": "r²SCAN+rVV10", "program": "dft", "energy_above_hull_meV_per_atom": 356, "band_gap_eV": 2.53, "magnetic_order": "none"}, "notes_on_the_results": {"notes": ["Spin–orbit coupling doesn't change the gap in r²SCAN on this structure, and so is taken not to change HSE06's.", "The remaining notes are on the crystal's structure and ground state.", "Its volume ends 7% smaller than in the measured structure from which it began. The calculation leaves out thermal and zero-point expansion."]}, "run_times": {"this_property": ["HSE06 single point with band energies (38 atoms, 30 k-points, bands at 6 k-points): 20 s on 32 vCPUs (AMD EPYC).", "r²SCAN single point, 2 runs (38 atoms): 7 s (30 k-points) and 12 s (112 k-points) on 16 vCPUs (AMD EPYC).", "r²SCAN single point with band energies, 2 runs (38 atoms, 30 k-points): 8 s (bands at 14 k-points) and 12 s (bands at 106 k-points) on 16 vCPUs (AMD EPYC).", "r²SCAN+SOC single point with band energies (38 atoms, 30 k-points, with a search for the band edges over many further k-points): 19 s on 16 vCPUs (AMD EPYC).", "Together these used 26 vCPU-minutes.", "Of these, the runs added for a study of the band edges with spin–orbit coupling (methods run: r²SCAN, r²SCAN+SOC) used 15 vCPU-minutes.", "A calculation may also rest on runs that weren't added for it."]}}